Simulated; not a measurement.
{"step": "CH2CHCH* → CH2CCH* + H*", "face": "RhAl(110)", "about": "Part of a network of reactions for the thermal atomic layer deposition of RhAl on itself. The slab was cut from the crystal at rev-vdW-DF2's lattice (a = 2.990 Å), and is 6.4 Å thick, with its lowest 50% of atoms held and Al and Rh outermost. In rev-vdW-DF2 it had the lowest surface energy of 8 endings of 5 low-index faces that aren't polar, each in its smallest cell, at chemical potentials midway between those of the film's equilibria with its two neighbouring solids. In rev-vdW-DF2's tests of this slab with Cl, CO and an adatom, a finer k-mesh than the energies' moved an energy of adsorption by up to 0.04 eV (2.3%), a wider cell (where the site was the same) by 0.009 eV (0.5%), and more held layers by 0.06 eV (3.7%), where the percentages are of those energies' mean size.", "method": "Plane-wave PAW DFT in our DFT code. rev-vdW-DF2 made the structures and vibrations, from starts that learned potentials proposed, and r²SCAN+rVV10, optB88-vdW and RPBE are single points on those structures. optB88-vdW is close kin to rev-vdW-DF2, so their agreement shows little, and RPBE has no dispersion, so it binds large fragments too weakly. A star marks what is adsorbed. Each fragment is alone in its cell on a clean face, where a film that grows is crowded and rough. Energies are electronic, with no zero-point energy unless they say so. The slab is Al32Rh32, with its lowest 32 atoms held, in a cell of 1.01 nm² by 22.5 Å, with a dipole correction. Its k-mesh is 2×2 shifted for structures and 3×3 for energies, which are extrapolated from a Gaussian smearing of 0.2 eV. Each energy had a search for lower electronic states. rev-vdW-DF2's also tested for a magnet, and the other methods have spin only where it found one. Wavenumbers are with the slab held still, so by the reduced mass the stretch of a bond to one of its atoms is too low, by up to about half where that atom is much the lighter. Reactants and products are each at their lowest found, and apart, from runs that aren't among those timed here. Atoms count as bonded within 1.22 times the sum of their covalent radii plus 0.1 Å, and hollows of different stacking aren't told apart.", "search": "The learned potential PET-MAD began 18 scans and 40 guesses with the bonds half made, and refined the lowest, which it also tried at 24 other places. Another learned potential climbed from 32 copies of the lowest tops. DFT tried 3 of the lowest paths, and a lower one may exist. Moves between sites and conformers are taken to be faster than the step. One calculator jumped between all these structures, which is the likely cause of any warning on its trajectory's energy.", "known_errors": ["Against 15 barriers of small molecules on Ru, Rh, Ir and NiAl, derived from measurements (three are those of functionals that match molecular beams, one of them RPBE), the mean absolute error was 0.41 eV (46% of the mean size) in rev-vdW-DF2, 0.50 (55%) in r²SCAN+rVV10, 0.35 (39%) in optB88-vdW and 0.16 (18%) in RPBE. On average rev-vdW-DF2 put the 7 from the gas 0.56 eV (77%) too low, the 5 splittings on the surface 0.29 eV (31%) too low and the 3 recombinations 0.28 eV (22%) too high. In rev-vdW-DF2, 29 differences between them of over 0.2 eV (0.87 on average) were 58% off, and 86% had the right sign. So rev-vdW-DF2 missed our pass mark (0.2 eV and 25%, with differences under 50% off and 85% right in sign). RPBE met it. Trends between faces are barely tested. No measured case had a halogen, a precursor or a large ligand, or was on Mo or a silicide.", "A random 162 steps were searched again on PET-MAD alone, about three times as hard and from another seed. In rev-vdW-DF2 its top was over 0.1 eV lower (about 14% of a typical barrier) in 24, and that much higher in 11. Only 10 of the lower ones were converged saddles that lead to the products, and those were at most 0.5 eV lower.", "As a test of the program alone, VASP made r²SCAN+rVV10 single points on the same structures for 1099 steps of smaller fragments without spin. Its barriers differed from our DFT code's by a mean 0.004 eV (0.6% of their mean size), and by at most 0.03."], "outcome": "The top is a saddle that was converged on DFT's forces, with a negative curvature along its mode. DFT relaxations from its two sides gave the structures before and after it. Those could stop at 0.05 eV/Å, so either may be a shelf and no true minimum.", "top_above_the_reactants_eV": {"rev-vdW-DF2": 0.82, "r²SCAN+rVV10": 0.85, "optB88-vdW": 0.89, "RPBE": 0.94, "range": "0.12 eV, 14% of their mean size (0.07 eV without RPBE)"}, "reaction_energy_eV": {"rev-vdW-DF2": -0.43, "r²SCAN+rVV10": -0.51, "optB88-vdW": -0.33, "RPBE": -0.35, "range": "0.18 eV, 44% of their mean size (0.18 eV without RPBE)", "signs": "agree"}, "rates": {"about": "By transition-state theory, at kT/h over the highest in free energy of the top and the two sides, with no tunnelling, diffusion or count of equivalent paths. Where two fragments meet, a constant is per site, and is to be multiplied by both coverages. The adsorbate's atoms vibrate harmonically on a rigid slab, with imaginary modes and those under 50 cm⁻¹ raised to that, which understates the entropy of what is loosely bound.", "°C": [200, 300, 400], "forward": {"rev-vdW-DF2_zero_point_change_to_the_top_eV": -0.16, "rev-vdW-DF2_prefactor_over_the_top_at_300_°C_per_s": "5.1e+12", "log10_rate_constant_per_s": {"rev-vdW-DF2": [5.6, 6.9, 7.9], "r²SCAN+rVV10": [5.4, 6.7, 7.6], "optB88-vdW": [4.9, 6.3, 7.3], "RPBE": [4.4, 5.9, 7.0], "range": [1.2, 1.0, 0.9], "range_without_RPBE": [0.7, 0.6, 0.6]}}, "backward": {"rev-vdW-DF2_zero_point_change_to_the_top_eV": -0.02, "rev-vdW-DF2_prefactor_over_the_top_at_300_°C_per_s": "6.3e+12", "log10_rate_constant_per_s": {"rev-vdW-DF2": [-0.3, 2.0, 3.7], "r²SCAN+rVV10": [-1.5, 1.0, 2.8], "optB88-vdW": [0.0, 2.3, 3.9], "RPBE": [-0.8, 1.6, 3.3], "range": [1.5, 1.3, 1.1], "range_without_RPBE": [1.5, 1.3, 1.1]}}}, "in_rev-vdW-DF2": {"apart": {"CH2CHCH*": "C to 1 Al and 1 Rh (×2); C to 1 Al", "CH2CCH*": "C to 2 Al and 1 Rh (×2); C to 1 Rh", "H*": "H to 1 Al and 2 Rh"}, "along_the_path": {"before": {"eV_against_the_top_on_the_structures_mesh": -0.67, "parting_C3–H4_Å": 1.11, "bonded": "C to 2 Al and 1 Rh; C to 1 Al and 1 Rh; C to 1 Rh"}, "top": {"eV_against_the_top_on_the_structures_mesh": 0.0, "parting_C3–H4_Å": 1.49, "bonded": "C to 2 Al and 1 Rh; C to 1 Al and 1 Rh; H to 1 Al and 1 Rh; C to 1 Rh"}, "after": {"eV_against_the_top_on_the_structures_mesh": -1.11, "parting_C3–H4_Å": 3.36, "bonded": "C to 2 Al and 1 Rh (×2); H to 1 Rh; C to 1 Rh"}}, "at_the_top": {"bonds_to_the_slab_Å": {"C1–Al(s)": [2.14, 2.23], "C1–Rh(s)": [2.22], "C3–Rh(s)": [2.15], "C3–Al(s)": [2.17], "H4–Al(s)": [1.93], "H4–Rh(s)": [1.97], "C5–Rh(s)": [2.26]}, "own_bonds_Å": {"C1–H2": 1.1, "C1–C3": 1.45, "C3–C5": 1.41, "C5–H6": 1.09, "C5–H7": 1.09}, "bader_charge_e": -1.27, "bader_charges_e": {"C1": -0.79, "H2": 0.06, "C3": -0.41, "H4": -0.16, "C5": -0.07, "H6": 0.05, "H7": 0.05}, "work_function_eV": {"clean": 5.05, "with_it": 4.57}, "d_band_centre_of_the_bonded_atoms_when_clean_eV": -1.61, "largest_move_of_a_slab_atom_Å": 0.19, "wavenumbers_cm-1": "1098i 175 226 242 320 381 469 539 701 718 877 887 904 1013 1069 1170 1350 1437 3004 3025 3122", "structure_Å": "C1 0.00 0.00 1.40; H2 0.43 -0.30 2.36; C3 -0.86 1.16 1.46; H4 -0.30 2.53 1.27; C5 -2.07 1.45 2.11; H6 -2.26 2.45 2.52; H7 -2.61 0.63 2.60; Al(s) 0.56 1.52 -0.13; Al(s) -1.32 -0.96 0.02; Rh(s) 1.30 -0.93 -0.15; Rh(s) -2.24 1.55 -0.13; Rh(s) -0.48 3.90 -0.14"}}, "run_times": ["a search for a fragment's poses with the learned potential PET-MAD (71 atoms): 294 s on 16 vCPUs (AMD EPYC).", "a search for a step's saddles with the learned potential PET-MAD (71 atoms): 592 s on 16 vCPUs (AMD EPYC).", "rev-vdW-DF2 search for a saddle and its ends in our DFT code, with the learned potential PET-MAD choosing the steps (71 atoms): 394 s on 16 vCPUs (AMD EPYC).", "rev-vdW-DF2 relaxation of a slab in our DFT code (64 atoms): 21 s on 16 vCPUs (AMD EPYC).", "rev-vdW-DF2 single point on a slab in our DFT code, with a search for lower electronic states, 3 runs (64 to 71 atoms): 12 to 260 s each on 16 vCPUs (AMD EPYC, Intel Xeon).", "r²SCAN+rVV10 single point on a slab in our DFT code, with a search for lower electronic states, 2 runs (64 to 71 atoms): 55 to 139 s each on 16 vCPUs (AMD EPYC, Intel Xeon).", "optB88-vdW single point on a slab in our DFT code, with a search for lower electronic states, 2 runs (64 to 71 atoms): 19 to 26 s each on 16 vCPUs (AMD EPYC).", "RPBE single point on a slab in our DFT code, with a search for lower electronic states, 2 runs (64 to 71 atoms): 16 to 21 s each on 16 vCPUs (AMD EPYC).", "searches for saddles and their ends with a learned potential, and not DFT (71 atoms): 14 s on one shared H100.", "rev-vdW-DF2 force constants of an adsorbate by finite differences in our DFT code, 2 runs (71 atoms): 183 to 257 s each on 16 vCPUs (AMD EPYC, Intel Xeon)."]}